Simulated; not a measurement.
{"formula": "C2H4CdN8O2", "space_group": "P-1", "property": "effective masses", "method": {"name": "r²SCAN+rVV10 without spin–orbit coupling or phonons, as the bare bands' conductivity masses, averaged over each edge's carriers at 300 K", "program": "The DFT code and BoltzTraP2 26.3.1"}, "notes": ["A carrier's mass is the harmonic mean over directions.", "The distance to the next band is the least at one k-point, among the states within 0.1 eV of the edge.", "Values are capped at 50 mₑ. A heavier mass is only rough, and the interpolation's noise can make it far too light.", "Coordinates of k are in the reciprocal axes of the conventional cell.", "The remaining notes are on the crystal's structure and ground state.", "The gap in r²SCAN+rVV10 is typically 20 to 30% too narrow, by our tests."], "caution": "Some of these results are doubtful; see the notes after them.", "structure": {"cell": {"a": 6.518, "b": 8.926, "c": 13.06, "alpha": 75.16, "beta": 81.02, "gamma": 68.21}, "sites": [["Cd", "2i", 0.2316, 0.4733, 0.2798], ["Cd", "2i", 0.2362, 0.9959, 0.2104], ["C", "2i", 0.2355, 0.642, 0.0382], ["C", "2i", 0.2417, 0.4796, 0.0364], ["C", "2i", 0.2603, 0.9807, 0.4533], ["C", "2i", 0.2649, 0.8175, 0.4552], ["O", "2i", 0.1465, 0.4175, 0.6959], ["O", "2i", 0.1464, 0.9507, 0.7475], ["O", "2i", 0.3687, 0.1153, 0.812], ["O", "2i", 0.3789, 0.6167, 0.7525], ["N", "2i", 0.2204, 0.6863, 0.13], ["N", "2i", 0.2239, 0.3714, 0.1262], ["N", "2i", 0.2248, 0.8395, 0.1013], ["N", "2i", 0.2369, 0.2378, 0.0945], ["N", "2i", 0.2407, 0.8852, 0.9976], ["N", "2i", 0.2477, 0.1987, 0.4951], ["N", "2i", 0.2479, 0.7627, 0.9553], ["N", "2i", 0.249, 0.0456, 0.5362], ["N", "2i", 0.2557, 0.5755, 0.5], ["N", "2i", 0.2569, 0.2241, 0.3916], ["N", "2i", 0.2622, 0.2637, 0.9905], ["N", "2i", 0.2584, 0.6978, 0.5398], ["N", "2i", 0.266, 0.4158, 0.9514], ["N", "2i", 0.2608, 0.6196, 0.3966], ["N", "2i", 0.2642, 0.0895, 0.362], ["N", "2i", 0.2668, 0.7722, 0.3651], ["H", "2i", 0.1875, 0.9786, 0.67], ["H", "2i", 0.1994, 0.4282, 0.6209], ["H", "2i", 0.228, 0.3051, 0.7341], ["H", "2i", 0.2296, 0.8327, 0.7724], ["H", "2i", 0.315, 0.6276, 0.6864], ["H", "2i", 0.2901, 0.0453, 0.8019], ["H", "2i", 0.3269, 0.5397, 0.8087], ["H", "2i", 0.3243, 0.1335, 0.8847]], "relaxed_in": "r²SCAN+rVV10", "starting_structure": "a measured one from the Crystallography Open Database"}, "values": {"electron_mass_mₑ": 6.7, "electron_masses_by_direction_mₑ": {"at 3° from b": 2.7, "at 16° from [1−11]": 20, "at 30° from [10−1]": "over 50"}, "electron_density_of_states_mass_mₑ": 6.7, "effective_density_of_conduction_states_at_300_K_per_cm3": 4.3e+20, "conduction_bottom_at": "zone-boundary point k = (0.5, 0, 0.5)", "distance_to_the_next_conduction_band_eV": 0.04, "hole_mass_mₑ": 3.2, "hole_masses_by_direction_mₑ": {"at 10° from a": 1.6, "at 16° from the normal to the ac plane": 3.4, "normal to the ab plane": "over 50"}, "hole_density_of_states_mass_mₑ": 3.7, "effective_density_of_valence_states_at_300_K_per_cm3": 1.8e+20, "valence_top_at": "zone-boundary point k = (0.5, 0, 0.5)", "distance_to_the_next_valence_band_eV": 0.54}, "ground_state": {"method": "r²SCAN+rVV10", "program": "dft", "energy_above_hull_meV_per_atom": 214, "magnetic_order": "none"}, "notes_on_the_results": {"notes": ["Electrons, whose edge lies at the zone-boundary point k = (0.5, 0, 0.5): 2.66 mₑ at 3° from b, 19.7 at 16° from [1−11] and 51 at 30° from [10−1], with a harmonic mean of 6.73. Their density-of-states mass, with all bands and valleys, is 6.66 mₑ. At the edge's own wavevector, the next band lies 0.17 eV higher. Among the states within 0.1 eV of the edge, that vertical distance falls to about 0.04 eV.", "Holes, whose edge lies at the zone-boundary point k = (0.5, 0, 0.5): 1.56 mₑ at 10° from a, 3.39 at 16° from the normal to the ac plane and 92000 normal to the ab plane, with a harmonic mean of 3.21. Their density-of-states mass, with all bands and valleys, is 3.71 mₑ. At the edge's own wavevector, the next band lies 0.62 eV lower. Among the states within 0.1 eV of the edge, that vertical distance falls to about 0.54 eV."], "on_the_method": {"known_error": "We have no test on bands as narrow as its electrons' and holes', whose masses depend strongly on the functional, and whose real carriers often hop as small polarons."}}, "run_times": {"this_property": ["r²SCAN+rVV10 single point with band energies, 4 runs (68 atoms, 18 k-points): from 23 s (bands at 50 k-points) to 91 s (bands at 320 k-points) on 16 vCPUs (AMD EPYC), summing to 4.5 min.", "BoltzTraP2, band interpolation and Boltzmann transport (68 atoms, 7 bands, 310 irreducible k-points): 3 s on 4 vCPUs (AMD EPYC).", "Together these used 73 vCPU-minutes."]}}